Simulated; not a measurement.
{"formula": "NiS", "space_group": "R3m", "property": "relaxed structure and ground state", "method": {"name": "BEEF-vdW", "program": "VASP 6.6.1", "in_general": "The crystal is relaxed with density functional theory in VASP, a plane-wave PAW code, using BEEF-vdW, a nonlocal van der Waals functional that was trained on molecules, solids and surfaces, with spin. DFT starts from a learned potential's guess (PET-MAD or PET-OMat) where that lies near the starting structure, and from the starting structure too where the guess goes far. A few collinear magnetic orders are tried wherever a moment survives, and the relaxation keeps the starting symmetry unless such an order lowers it. All this is at 0 K, for perfectly ordered crystals, without zero-point energy, spin–orbit coupling or a Hubbard U. VASP gives the energies, forces and stresses, and our own optimiser moves the atoms and the cell, with the stress corrected for the finite cutoff."}, "structure": {"cell": {"a": 9.655, "c": 3.167}, "sites": [["Ni", "9b", 0.0878, 0.9122, 0], ["S", "9b", 0.2215, 0.7785, 0.1421]], "relaxed_in": "BEEF-vdW", "starting_structure": "a measured one from the Crystallography Open Database", "before_relaxation": {"space_group": "R3m", "cell": {"a": 9.607, "c": 3.143}, "sites": [["Ni", "9b", 0.0877, 0.9123, 0], ["S", "9b", 0.2211, 0.7789, 0.1421]]}}, "values": {"volume_Å3_per_atom": 14.2, "density_g_per_cm3": 5.3, "formation_energy_eV_per_atom": -0.317, "band_gap_eV": 0.0, "magnetic_order": "none"}, "measured": ["Measured at an unlisted temperature: a = 9.607 Å and c = 3.143 Å (Grice and Ferguson, The Canadian Mineralogist 12, 248, 1974; COD 9004078). The relaxed volume is 1.8% larger. In the measured cell, the relaxed fractional coordinates put every atom within 0.01 Å of its measured place."], "notes_on_the_results": {"notes": ["Relaxed NiS: space group R3m, 6 atoms in the primitive cell, 14.20 Å³ per atom, 5.30 g/cm³", "Neighbours: Ni has 5 S (3 at 2.28 and 2 at 2.38 Å) and 2 Ni at 2.54 Å. S has 5 Ni (3 at 2.28 and 2 at 2.38 Å).", "Formation energy: −0.317 eV per atom, from ferromagnetic fcc Ni (space group Fm-3m) and orthorhombic S₈ (space group Fddd).", "Magnetism: no moments. No lower state came from starting with parallel or opposed spins.", "Band gap (BEEF-vdW): none, so it is a metal. The density of states at the Fermi level, averaged over about 0.1 eV, is 0.54 per eV per atom."]}, "run_times": {"this_calculation": ["VASP, BEEF-vdW single point, 9 runs: from 35 s (6 atoms, 54 k-points, spin-polarised, light settings) to 5.8 min (12 atoms, 160 k-points, spin-polarised, light settings) on 16 vCPUs, summing to 22 min.", "The learned potential PET-OMat, finite-difference Hessian to precondition DFT's relaxation (6 atoms): 11 s on 4 vCPUs (AMD EPYC).", "VASP, BEEF-vdW relaxation (6 atoms, 250 k-points, 4 steps): 2.7 min on 16 vCPUs (Intel Xeon).", "VASP, BEEF-vdW single point with band energies (6 atoms, 512 k-points, bands at 184 k-points): 2.3 min on 16 vCPUs (Intel Xeon).", "Together these used 7.3 vCPU-hours."]}}